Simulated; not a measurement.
{"formula": "Ca2ZnGa3", "space_group": "Cm", "property": "plasma frequency and Fermi velocity", "method": {"name": "r²SCAN", "program": "The DFT code and BoltzTraP2 26.3.1", "known_error": "In our tests on 28 metals, its plasma frequencies missed the measured ones by 13% in the median and were mostly too high, most of all in the magnets Fe and FeSn, at 1.7 and 2.6 times the measured."}, "notes": ["BoltzTraP2 interpolated the bands from 1214 irreducible k-points. The sums over the Fermi surface are at 300 K, without spin–orbit coupling. The plasma frequency is Drude's, unscreened. All electrons are taken to have one mean free path λ, which isn't calculated. Correlations that make electrons heavier are left out."], "values": {"plasma_frequency_eV": 3.79, "rms_fermi_velocity_1e5_m_per_s": 6.11, "resistivity_times_mean_free_path_1e-16_ohm_m2": 22.2, "lowest_plasma_frequency_eV": 3.27, "highest_plasma_frequency_eV": 4.26, "resistivity_times_mean_free_path_along_best_axis_1e-16_ohm_m2": 19.0, "resistivity_times_mean_free_path_along_worst_axis_1e-16_ohm_m2": 28.2}, "structure": {"cell": {"a": 10.563, "b": 4.453, "c": 7.32, "beta": 133.63}, "sites": [["Ca", "2a", 0, 0, 0], ["Ca", "2a", 0.086, 0, 0.5852], ["Zn", "2a", 0.376, 0, 0.1867], ["Ga", "2a", 0.3828, 0, 0.5746], ["Ga", "2a", 0.7022, 0, 0.3953], ["Ga", "2a", 0.7078, 0, 0.0141]], "relaxed_in": "r²SCAN", "starting_structure": "a calculated one from the Materials Project"}, "ground_state": {"method": "r²SCAN", "program": "dft", "energy_above_hull_meV_per_atom": 0, "magnetic_order": "none"}, "notes_on_the_results": {"notes": ["The plasma frequency is 4.26 eV along b, 3.77 at 16° from the normal to the ab plane and 3.27 at 16° from a, with a root mean square of 3.79. On their own k-mesh, these sums have 0.31 states per eV and atom at the Fermi level.", "The resistivity times λ is 19.0 × 10⁻¹⁶ Ω m² along b, 21.1 at 5° from the normal to the ab plane and 28.2 at 5° from a, with a harmonic mean of 22.2."]}, "run_times": {"this_property": ["r²SCAN single point with band energies (6 atoms, 360 k-points, bands at 163 k-points): 37 s on 4 vCPUs (AMD EPYC).", "r²SCAN single point with band energies, 4 runs (6 atoms, 360 k-points): from 16 s (bands at 320 k-points) to 31 s (bands at 485 k-points) on 16 vCPUs (AMD EPYC), summing to 96 s.", "BoltzTraP2, band interpolation and Boltzmann transport, 3 runs (6 atoms, 4 bands): from 8 s (163 irreducible k-points) to 13 s (1,214 irreducible k-points) on 4 vCPUs (AMD EPYC), summing to 30 s.", "Together these used 30 vCPU-minutes."]}}